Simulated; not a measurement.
{"formula": "Y8SnBi5", "space_group": "I-4", "property": "plasma frequency and Fermi velocity", "method": {"name": "r²SCAN+rVV10", "program": "The DFT code and BoltzTraP2 26.3.1", "known_error": "In our tests on 28 metals, its plasma frequencies missed the measured ones by 13% in the median and were mostly too high, most of all in the magnets Fe and FeSn, at 1.7 and 2.6 times the measured."}, "notes": ["BoltzTraP2 interpolated the bands from 192 irreducible k-points. The sums over the Fermi surface are at 300 K, without spin–orbit coupling. The plasma frequency is Drude's, unscreened. All electrons are taken to have one mean free path λ, which isn't calculated. Correlations that make electrons heavier are left out.", "These are the figures of the magnetic order that is given, and can change much with that order.", "The remaining notes are on the crystal's structure and ground state.", "r²SCAN+rVV10 can give a metal moments that are too large, or that the real one lacks, and can choose the wrong order."], "values": {"plasma_frequency_eV": 1.61, "rms_fermi_velocity_1e5_m_per_s": 2.58, "resistivity_times_mean_free_path_1e-16_ohm_m2": 52.3, "lowest_plasma_frequency_eV": 1.56, "highest_plasma_frequency_eV": 1.64, "resistivity_times_mean_free_path_along_best_axis_1e-16_ohm_m2": 50.6, "resistivity_times_mean_free_path_along_worst_axis_1e-16_ohm_m2": 55.9, "spin_polarisation_of_current_percent": 100}, "structure": {"cell": {"a": 9.326, "c": 9.38}, "sites": [["Y", "8g", 0.072, 0.1754, 0.2972], ["Y", "8g", 0.0736, 0.3176, 0.9481], ["Sn", "2a", 0, 0, 0], ["Bi", "2c", 0, 0.5, 0.25], ["Bi", "8g", 0.1225, 0.2508, 0.6225]], "relaxed_in": "r²SCAN+rVV10", "starting_structure": "a calculated one from the Alexandria database"}, "ground_state": {"method": "r²SCAN+rVV10", "program": "dft", "energy_above_hull_meV_per_atom": 41, "magnetic_order": "ferromagnetic"}, "notes_on_the_results": {"notes": ["The plasma frequency is 1.64 eV in the ab plane and 1.56 along c, with a root mean square of 1.61.", "The resistivity times λ is 50.6 × 10⁻¹⁶ Ω m² in the ab plane and 55.9 along c, with a harmonic mean of 52.3.", "The mean plasma frequency is 1.61 eV for the majority spin and 0.07 eV for the minority spin, which add in squares. In these sums the two spins have 0.43 and 0.00 states per eV and atom. With one relaxation time, the current's spin polarisation is 100%, in favour of the majority spin."]}, "run_times": {"this_property": ["r²SCAN+rVV10 single point with band energies, 5 runs (14 atoms, 6×6×6 k-mesh, spin-polarised): from 37 s (bands at 32 k-points) to 2.4 min (bands at 320 k-points) on 16 vCPUs (AMD EPYC), summing to 7.2 min.", "BoltzTraP2, band interpolation and Boltzmann transport, 3 runs (14 atoms, 17 bands): from 3 s (32 irreducible k-points) to 4 s (192 irreducible k-points) on 4 vCPUs (AMD EPYC), summing to 10 s.", "Together these used 1.9 vCPU-hours."]}}